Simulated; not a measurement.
{"formula": "Cs2CdZnSb2", "space_group": "Ibam", "property": "relaxed structure and formation energy", "method": {"name": "r²SCAN+rVV10", "program": "dft"}, "notes": ["A learned potential took the relaxation's first steps, and DFT finished it. No distortion of lower symmetry was looked for, except any that an order of spins or orbitals brings, so the crystal may be unstable against one.", "The values with spin–orbit coupling rest on a further run, with no atom moved. All the others leave it out.", "The hull is built from a list of measured and predicted phases of these elements, in the same method. Most of those were relaxed by a learned potential and then loosely by DFT, which in a few left the potential's cell as it was.", "The formation energy is relative to bcc Cs, hcp Cd, hcp Zn and rhombohedral Sb.", "Our list of phases has no other structure of this formula, so none was compared."], "caution": "Some of these results are doubtful; see the notes after them.", "structure": {"cell": {"a": 6.823, "b": 17.633, "c": 6.802}, "sites": [["Cs", "8j", 0.2404, 0.1753, 0], ["Cd", "4a", 0, 0, 0.25], ["Zn", "4b", 0.5, 0, 0.25], ["Sb", "8j", 0.231, 0.4107, 0]], "relaxed_in": "r²SCAN+rVV10", "before_relaxation": {"source": "a calculated one from the Alexandria database", "space_group": "Ibam", "cell": {"a": 6.955, "b": 18.127, "c": 6.935}, "sites": [["Cs", "8j", 0.2424, 0.1701, 0], ["Cd", "4a", 0, 0, 0.25], ["Zn", "4b", 0.5, 0, 0.25], ["Sb", "8j", 0.2315, 0.4119, 0]]}}, "values": {"formation_energy_eV_per_atom": -0.492, "energy_above_hull_meV_per_atom": 27, "cohesive_energy_eV_per_atom": 2.19, "band_gap_eV": 0.0, "states_at_fermi_level_per_eV_per_atom": 0.12, "unenhanced_sommerfeld_coefficient_mJ_per_K2_per_mol_of_atoms": 0.28, "density_g_per_cm3": 5.58, "volume_Å3_per_atom": 34.1, "magnetic_order": "none", "formation_energy_with_spin_orbit_eV_per_atom": -0.493, "band_gap_with_spin_orbit_eV": 0.0, "states_at_fermi_level_with_spin_orbit_per_eV_per_atom": 0.08, "dimensions_of_bonding": 3, "is_polar": false, "nearest_neighbours_Å": {"Zn–Sb": 2.8, "Cd–Sb": 2.96, "Cs–Sb": 3.68}, "neighbours": {"Cs": "5 Sb at 3.68 to 4.15 Å, 2 Cd at 3.89 Å, 2 Zn at 3.95 Å and 4 Cs (2 at 4.30 and 2 at 4.31 Å) [1 more Sb at 4.67 Å]", "Cd": "4 Sb at 2.96 Å, 2 Cd at 3.40 Å, 2 Zn at 3.41 Å and 4 Cs at 3.89 Å", "Zn": "4 Sb at 2.80 Å, 2 Zn at 3.40 Å, 2 Cd at 3.41 Å and 4 Cs at 3.95 Å", "Sb": "2 Zn at 2.80 Å, 2 Cd at 2.96 Å and 5 Cs at 3.68 to 4.15 Å [1 more Cs at 4.67 Å]"}, "lowest_mixture_of_other_formulas": [{"formula": "CsCdSb", "space_group": "P4/nmm", "share_of_atoms": 0.5, "formation_energy_eV_per_atom": -0.534, "structure_is_by_analogy": true}, {"formula": "CsZnSb", "space_group": "P6_3/mmc", "share_of_atoms": 0.5, "formation_energy_eV_per_atom": -0.504, "structure_is_by_analogy": true}], "energy_above_that_mixture_meV_per_atom": 27}, "notes_on_the_results": {"notes": ["The states at the Fermi level are averaged over about 0.1 eV. Its bands overlap so little that this average may be what gives it most of them, so they and the Sommerfeld coefficient are only rough.", "No lower state came from starting with parallel spins.", "It has no gap, as the valence and conduction bands overlap, by at least 0.19 eV.", "With spin–orbit coupling it has no gap, as the valence and conduction bands overlap by at least 0.02 eV. Without it there is none, as they overlap by at least 0.19 eV. The two overlaps come from different k-points, so a change in them needn't all be the coupling's.", "Its bands, in r²SCAN+rVV10, touch or overlap only slightly, and that functional can close a real gap."], "on_the_method": {"known_error": "On compounds with a large volume per atom in our tests, it missed measured formation enthalpies by 0.06 eV per atom and volumes by 1.7% on average. Its competing phases and elements may have used any of our builds. Put on one zero, their energies agreed within 0.13 meV per atom in nine of ten, but about one magnetic run in fifty ended in another state."}}, "run_times": {"relaxation_and_ground_state": ["The learned potential PET-MAD, first guess at the structure, which DFT may not use (12 atoms): 11 s on 4 vCPUs (Intel Xeon).", "r²SCAN+rVV10 single point, 2 runs (12 atoms): 6 s (75 k-points, light settings) and 9 s (24 k-points, spin-polarised) on 4 vCPUs (AMD EPYC).", "r²SCAN+rVV10 single point, 3 runs (12 atoms): from 6 s (75 k-points, spin-polarised, light settings) to 7 s (200 k-points) on 16 vCPUs (AMD EPYC), summing to 19 s.", "r²SCAN+rVV10 relaxation (12 atoms, 120 k-points, 7 steps): 12 s on 16 vCPUs (AMD EPYC).", "r²SCAN+rVV10 single point with band energies, 3 runs (12 atoms, 120 k-points): from 7 s (bands at 40 k-points) to 13 s (bands at 98 k-points) on 16 vCPUs (AMD EPYC), summing to 28 s.", "r²SCAN+rVV10 single point with density of states (12 atoms, 64 k-points, 512-point k-mesh for the density of states): 9 s on 16 vCPUs (AMD EPYC).", "r²SCAN+rVV10+SOC single point with density of states (12 atoms, 64 k-points, 512-point k-mesh for the density of states): 5.6 min on 16 vCPUs (Intel Xeon).", "r²SCAN+rVV10+SOC single point with band energies (12 atoms, 64 k-points, bands at 11 k-points): 12 s on 16 vCPUs (AMD EPYC).", "Together these used 1.9 vCPU-hours."]}}